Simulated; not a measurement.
{"formula": "Sn", "space_group": "Fd-3m", "property": "relaxed structure and ground state", "method": {"name": "BEEF-vdW", "program": "VASP 6.6.1", "in_general": "The crystal is relaxed with density functional theory in VASP, a plane-wave PAW code, using BEEF-vdW, a nonlocal van der Waals functional that was trained on molecules, solids and surfaces, with spin. DFT starts from a learned potential's guess (PET-MAD or PET-OMat) where that lies near the starting structure, and from the starting structure too where the guess goes far. A few collinear magnetic orders are tried wherever a moment survives, and the relaxation keeps the starting symmetry unless such an order lowers it. All this is at 0 K, for perfectly ordered crystals, without zero-point energy, spin–orbit coupling or a Hubbard U. VASP gives the energies, forces and stresses, and our own optimiser moves the atoms and the cell, with the stress corrected for the finite cutoff."}, "notes": ["Formation energy: 0.000 eV per atom, from grey Sn (space group Fd-3m)."], "structure": {"origin_choice": 2, "cell": {"a": 6.718}, "sites": [["Sn", "8a", 0.125, 0.125, 0.125]], "relaxed_in": "BEEF-vdW", "starting_structure": "a measured one from the Crystallography Open Database", "before_relaxation": {"space_group": "Fd-3m", "origin_choice": 2, "cell": {"a": 6.491}, "sites": [["Sn", "8a", 0.125, 0.125, 0.125]]}}, "values": {"volume_Å3_per_atom": 37.9, "density_g_per_cm3": 5.2, "formation_energy_eV_per_atom": 0.0, "band_gap_eV": 0.0, "magnetic_order": "none"}, "measured": ["Measured at an unlisted temperature: a = 6.491 Å (Wyckoff, Crystal Structures, volume 1, 1963; COD 9008568). The relaxed volume is 10.9% larger."], "notes_on_the_results": {"notes": ["Relaxed Sn: space group Fd-3m, 2 atoms in the primitive cell, 37.90 Å³ per atom, 5.20 g/cm³", "Neighbours: Sn has 4 Sn at 2.91 Å [tetrahedron].", "Magnetism: no moments survive from a start with parallel spins.", "Band gap (BEEF-vdW): none, as the valence and conduction bands overlap, by at least 0.25 eV. The density of states at the Fermi level, averaged over about 0.1 eV, is 0.08 per eV per atom."]}, "run_times": {"this_calculation": ["VASP, BEEF-vdW single point (2 atoms, 4×4×4 k-mesh, spin-polarised, light settings): 13 s on 16 vCPUs (AMD EPYC).", "The learned potential PET-OMat, finite-difference Hessian to precondition DFT's relaxation, 2 runs (2 atoms): 8 to 11 s each on 4 vCPUs (AMD EPYC).", "VASP, BEEF-vdW relaxation, 2 runs (2 atoms, 3 steps): 52 s (9×9×9 k-mesh) and 62 s (11×11×11 k-mesh) on 16 vCPUs (AMD EPYC).", "VASP, BEEF-vdW single point with band energies (2 atoms, 8×8×8 k-mesh, bands at 260 k-points): 59 s on 16 vCPUs (Intel Xeon).", "Together these used 51 vCPU-minutes."]}}